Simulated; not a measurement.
{"formula": "C13H18N2O3", "space_group": "P2_1", "property": "Bader charges", "method": {"name": "r²SCAN+rVV10, with Bader's analysis of the density", "program": "our DFT code", "known_error": "In our tests on over 100 crystals, our DFT code's and VASP's mean charges of an element differed by 0.01 e in the median, and by about 0.3 e at most, in perchlorates, where our DFT code's match a calculation with all the electrons."}, "notes": ["Sites are numbered by element in the order of the structure's list, and are given only where an element's atoms differ by 0.05 e or more.", "A Bader charge is not an oxidation state: in a salt it's usually smaller, and in an alloy it also counts how the atoms share the space.", "Our own script averages the atoms' charges, and gives any maximum of the density on a bond between two like atoms of a non-metal or metalloid to those atoms.", "The remaining notes are on the crystal's structure and ground state.", "In a crystal of molecules, the gap in r²SCAN+rVV10 was typically 35 to 45% narrower than by G₀W₀ in our tests."], "values": {"mean_charges_e": {"C": 0.32, "H": 0.05, "O": -1.14, "N": -0.78}, "charges_of_unlike_sites_e": {"C1": -0.02, "C2": -0.03, "C3": -0.05, "C4": 0.54, "C5": 0.44, "C6": 0.0, "C7": 0.53, "C8": 0.51, "C9": 0.5, "C10": 0.63, "C11": 0.33, "C12": 0.35, "C13": 0.45, "H1": 0.05, "H2": 0.06, "H3": 0.07, "H4": 0.08, "H5": 0.06, "H6": 0.05, "H7": 0.05, "H8": 0.03, "H9": 0.03, "H10": 0.02, "H11": 0.03, "H12": 0.04, "H13": 0.0, "H14": 0.04, "H15": 0.03, "H16": 0.02, "H17": 0.08, "H18": 0.08, "N1": -0.83, "N2": -0.73}, "mean_basin_volumes_Å3": {"C": 9.0, "H": 6.6, "O": 14.4, "N": 12.6}}, "structure": {"cell": {"a": 8.935, "b": 5.925, "c": 12.529, "beta": 107.26}, "sites": [["C", "2a", 0.0636, 0, 0.2233], ["C", "2a", 0.0635, 0.8268, 0.9388], ["C", "2a", 0.0959, 0.3291, 0.1192], ["C", "2a", 0.0944, 0.4947, 0.8345], ["C", "2a", 0.133, 0.1659, 0.7391], ["C", "2a", 0.161, 0.1683, 0.2007], ["C", "2a", 0.1602, 0.6629, 0.9155], ["C", "2a", 0.1985, 0.7471, 0.55], ["C", "2a", 0.2201, 0.3918, 0.478], ["C", "2a", 0.3274, 0.1807, 0.2591], ["C", "2a", 0.3537, 0.7231, 0.6409], ["C", "2a", 0.3752, 0.35, 0.5662], ["C", "2a", 0.3848, 0.8127, 0.0484], ["H", "2a", 0.0367, 0.0756, 0.7572], ["H", "2a", 0.0936, 0.2395, 0.6554], ["H", "2a", 0.1152, 0.8737, 0.2856], ["H", "2a", 0.1107, 0.9553, 1.001], ["H", "2a", 0.1181, 0.8541, 0.5775], ["H", "2a", 0.1699, 0.4589, 0.1006], ["H", "2a", 0.1563, 0.2339, 0.453], ["H", "2a", 0.2201, 0.8251, 0.4762], ["H", "2a", 0.2289, 0.0484, 0.7457], ["H", "2a", 0.2405, 0.4696, 0.4038], ["H", "2a", 0.3366, 0.6681, 0.7207], ["H", "2a", 0.3375, 0.7998, 0.1194], ["H", "2a", 0.3544, 0.2597, 0.6373], ["H", "2a", 0.3632, 0.9832, 0.0136], ["H", "2a", 0.3891, 0.3224, 0.2355], ["H", "2a", 0.4102, 0.8886, 0.6534], ["H", "2a", 0.4527, 0.2486, 0.5325], ["H", "2a", 0.5103, 0.7808, 0.0752], ["O", "2a", 0.1228, 0.5359, 0.5198], ["O", "2a", 0.1959, 0.3353, 0.8209], ["O", "2a", 0.3165, 0.6467, 0.9657], ["N", "2a", 0.3951, 0.0359, 0.3347], ["N", "2a", 0.4524, 0.5642, 0.6043]], "relaxed_in": "r²SCAN+rVV10", "starting_structure": "a measured one from the Crystallography Open Database"}, "ground_state": {"method": "r²SCAN+rVV10", "program": "our DFT code", "energy_above_hull_meV_per_atom": 246, "magnetic_order": "none"}, "notes_on_the_results": {"notes": ["The basins leave out 4% of the cell, where the density is under 0.001 electrons per bohr³.", "The remaining notes are on the crystal's structure and ground state.", "Its volume ends 7% smaller than in the measured structure from which it began. The calculation leaves out thermal and zero-point expansion."]}, "run_times": {"this_property": ["Our DFT code, r²SCAN+rVV10 single point with Bader charges (72 atoms, 72 k-points): 46 s on 16 vCPUs (Intel Xeon)."]}}